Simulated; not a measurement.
{"formula": "CsEuI2Cl", "space_group": "P4/mbm", "property": "altermagnetism and spin splitting", "method": {"name": "r²SCAN+rVV10", "program": "dft", "known_error": "Its classing of a given order agreed with a second analysis for all 137 antiferromagnets in our tests, and r²SCAN overstated the largest splitting by 40% in the one metal that we set against photoemission (Yang et al., arXiv:2405.12575)."}, "notes": ["These values belong to the calculated collinear order, which may well not be the real one, and another order would have others.", "The splittings leave out spin–orbit coupling, and are between each band and the same band of the other spin at its k-point. A mean splitting is over a mesh of 251 k-points that is skewed to keep off the planes where symmetry allows no splitting. Bands are paired in order of energy, which understates a splitting where they cross.", "The remaining notes are on the crystal's structure and ground state.", "r²SCAN can make the volume of a compound of divalent Eu 5% too small.", "r²SCAN puts europium's filled 4f states too high, so the real gap may be much wider than r²SCAN's.", "With spin–orbit coupling a gap in r²SCAN+rVV10 is usually too narrow, so it needn't be nearer the real one than the gap without.", "r²SCAN+rVV10 can choose the wrong magnetic order, or give one to a crystal that really has none."], "caution": "Some of these results are doubtful; see the notes after them.", "structure": {"cell": {"a": 8.977, "c": 5.534}, "sites": [["Cs", "2c", 0, 0.5, 0.5], ["Eu", "2a", 0, 0, 0], ["I", "4g", 0.235, 0.735, 0], ["Cl", "2b", 0, 0, 0.5]], "relaxed_in": "r²SCAN+rVV10", "starting_structure": "a calculated one, made by putting other elements into a structure from the Materials Project or the Crystallography Open Database and relaxing it with the learned potential PET-OMat"}, "values": {"is_altermagnet": true, "largest_spin_moment_within_a_sphere_μB": 6.84, "wave_type": "g", "mean_splitting_in_the_top_1_eV_of_filled_states_eV": 0.0, "mean_splitting_in_the_bottom_1_eV_of_empty_states_eV": 0.002, "largest_splitting_in_those_filled_states_eV": 0.001, "is_clearly_below_other_sorts_of_order": false, "best_other_order_less_best_altermagnet_meV_per_magnetic_atom": 0.1}, "ground_state": {"method": "r²SCAN+rVV10", "program": "dft", "energy_above_hull_meV_per_atom": 71, "magnetic_order": "antiferromagnetic", "kind_of_order_is_decided_in_this_method": false}, "notes_on_the_results": {"notes": ["In the calculated order, spins are parallel out to 5.53 Å, and opposed in all of the Eu–Eu pairs at 6.35 Å and in all at 8.42 Å. The real crystal's pattern can be another.", "It is an altermagnet, of g-wave type. No translation or inversion takes one spin's atoms to the other's, but a twofold rotation does. So the two spins' bands are split, with a sign that changes across four surfaces through Γ. Of the orders that were searched, the best that isn't an altermagnet lies within 0.5 meV per Eu of it, which is too close to rank. That compares the best order of each sort on the structure and k-points of the search's rougher runs, and so leaves out what each gains by relaxing. An order that alternates from cell to cell is no altermagnet. For each of the 5 distinct ways to double the cell, the one that is most like this order was also run, with no atom moved from this order's own relaxed structure. The lowest of those, which alternates across the (100) planes, lies within 0.5 meV per Eu of it, which is too close to rank. The energy that is given for the best other order counts the lowest of the doubled cells too.", "The remaining notes are on the crystal's structure and ground state.", "The magnetic order is undecided, since the lowest states are too close to rank with confidence.", "The gap depends on the order: in r²SCAN+rVV10 and on the same k-points, another state, with a net moment of 7.0 μB per formula unit, has a gap that is 0.24 eV narrower."]}, "run_times": {"this_property": ["r²SCAN+rVV10 single point with band energies (10 atoms, 90 k-points, bands at 125 k-points, spin-polarised): 32 s on 16 vCPUs (Intel Xeon).", "r²SCAN+rVV10 single point (10 atoms, 64 k-points, spin-polarised): 37 s on 4 vCPUs (Intel Xeon).", "r²SCAN+rVV10 single point, 5 runs (20 atoms, 32 k-points, spin-polarised): 22 to 30 s each on 16 vCPUs (Intel Xeon), summing to 2.2 min.", "Together these used 46 vCPU-minutes."]}}